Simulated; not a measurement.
{"formula": "NdFeO3", "space_group": "Pnma", "property": "relaxed structure and ground state", "method": {"name": "HSEsol", "program": "our DFT code", "in_general": "The crystal is relaxed with density functional theory in our DFT code, a plane-wave PAW code, using HSEsol, a hybrid of PBEsol with a quarter of exact exchange at short range, with spin. DFT starts from a learned potential's guess (PET-MAD or PET-OMat) where that lies near the starting structure, and from the starting structure too where the guess goes far. A few collinear magnetic orders are tried wherever a moment survives, and the relaxation keeps the starting symmetry unless such an order lowers it. All this is at 0 K, for perfectly ordered crystals, without zero-point energy, spin–orbit coupling, a Hubbard U or long-range dispersion forces. Here r²SCAN relaxes each crystal first and searches its magnetic orders. HSEsol then relaxes it again on a coarser k-mesh, and its energy is corrected to the usual mesh by the change that r²SCAN shows between the two. In HSE06, where we tested it, that leaves an error of about 2 meV per atom in an insulator, and up to 20 in a metal. Where both functionals give a crystal no moments and a gap of over 0.15 eV, and r²SCAN shows that the coarser mesh displaces its structure, that is corrected in the same way.", "caveats": ["Holding 4f in the core can leave false steps in formation energy against La and Lu, which keep it in the valence. We haven't measured them in HSEsol. A frozen 4f shell overstates the lanthanides' contraction. In our r²SCAN tests against measured cells, insulators' volumes were typically 2% too large with Pr or Nd and 1 to 2% too small with Dy to Tm, against 0.5% too large with Y, La or Lu.", "HSEsol keeps HSE06's screening length, which HSE06's authors chose partly by its agreement with 13 solids' measured band gaps, and this crystal may have been among them.", "Our PAW files hold the 4f electrons of Nd in the core, as those of a trivalent ion, so its 4f moments and levels are left out unless a method treats that shell by name."]}, "notes": ["Nd is calculated as trivalent, with its 4f electrons held in the core, so their moment and levels are left out. Its PAW file is pslibrary's, regenerated by Quantum ESPRESSO 7.5's atomic code with an added f projector that was set by agreement with VASP.", "Holding 4f in the core can leave false steps in formation energy against La and Lu, which keep it in the valence. We haven't measured them in HSEsol. A frozen 4f shell overstates the lanthanides' contraction. In our r²SCAN tests against measured cells, insulators' volumes were typically 2% too large with Pr or Nd and 1 to 2% too small with Dy to Tm, against 0.5% too large with Y, La or Lu."], "values": {"volume_Å3_per_atom": 11.55, "density_g_per_cm3": 7.13, "formation_energy_eV_per_atom": -2.766, "band_gap_eV": 3.52, "least_direct_gap_eV": 3.52, "magnetic_order_without_4f_moments": "antiferromagnetic", "net_spin_moment_without_4f_moments_μB_per_formula_unit": 0.0, "largest_atomic_spin_moment_without_4f_moments_μB": 3.94}, "structure": {"cell": {"a": 5.564, "b": 7.69, "c": 5.398}, "sites": [["Nd", "4c", 0.0532, 0.25, 0.4872], ["Fe", "4a", 0, 0, 0], ["O", "4c", 0.4763, 0.25, 0.5865], ["O", "8d", 0.2068, 0.5462, 0.7063]], "relaxed_in": "HSEsol", "starting_structure": "a measured one from the Crystallography Open Database", "before_relaxation": {"space_group": "Pnma", "cell": {"a": 5.589, "b": 7.762, "c": 5.449}, "sites": [["Nd", "4c", 0.0491, 0.25, 0.4891], ["Fe", "4a", 0, 0, 0], ["O", "4c", 0.476, 0.25, 0.5866], ["O", "8d", 0.2051, 0.5459, 0.7045]]}}, "measured": ["Measured at 293 K: a = 5.589 Å, b = 7.762 Å and c = 5.449 Å (Streltsov and Ishizawa, Acta Crystallographica B, 1999; COD 2003124). The relaxed volume is 2.3% smaller. In the measured cell, the relaxed fractional coordinates put every atom within 0.03 Å of its measured place."], "notes_on_the_results": {"notes": ["Relaxed NdFeO₃: space group Pnma, 20 atoms in the primitive cell, 11.55 Å³ per atom, 7.13 g/cm³", "Neighbours: Nd has 8 O at 2.34 to 2.71 Å [1 more O at 3.13 Å]. Fe has 6 O (2 at 1.98, 2 at 1.99 and 2 at 2.01 Å) [FeO₆ octahedron]. O1 has 2 Fe at 1.98 Å (152° apart) and 2 Nd at 2.34 and 2.41 Å. O2 has 2 Fe at 1.99 and 2.01 Å (152° apart) and 3 Nd (1 at 2.37, 1 at 2.56 and 1 at 2.71 Å). The shortest Nd–Fe distance is 3.14 Å, Nd–Nd 3.78 Å and Fe–Fe 3.84 Å.", "Formation energy: −2.766 eV per atom, from double hcp Nd (space group P6_3/mmc), ferromagnetic bcc Fe (space group Im-3m) and O₂ molecules.", "Magnetism: antiferromagnetic, with no net moment. Spins are opposed in all of the Fe–Fe pairs at 3.84 Å and in all at 3.88 Å. The spins form alternating (110) layers, 2.3 Å apart. The pairs that O bridges at over 140° are Fe–O–Fe at 3.84 Å (152°) and 3.88 Å (152°), all opposed. The moments within atomic spheres, whose radii are about 0.4 of each atom's shortest bond and so grow with it, are Fe ±3.94 μB. Nd's 4f moment is left out, since its 4f electrons are held in the core. r²SCAN searched the magnetic orders from 18 collinear starts, and its best with opposed spins was then relaxed in HSEsol, as were parallel spins. In HSEsol it lies 220 meV per Fe below them. In r²SCAN itself, the best order with opposed spins lies 298 meV per Fe below parallel spins. The parallel state has little or no gap there.", "r²SCAN had relaxed the crystal to 11.87 Å³ per atom.", "Band gap (HSEsol): 3.52 eV, direct, at the zone-boundary point k = (0, 0.5, 0.5). On this structure r²SCAN's gap is 1.64 eV, and direct. Here k is in the reciprocal axes of the conventional cell."]}, "run_times": {"this_calculation": ["The learned potential PET-OMat, first guess at the structure, which DFT may not use (20 atoms): 13 s on 4 vCPUs (AMD EPYC).", "Our DFT code, r²SCAN single point, 9 runs (20 atoms): from 11 s (24 k-points, spin-polarised) to 23 s (72 k-points, spin-polarised, light settings) on 4 vCPUs (AMD EPYC), summing to 2.5 min.", "Our DFT code, r²SCAN single point, 21 runs (spin-polarised): from 7 s (20 atoms, 90 k-points, light settings) to 75 s (40 atoms, 48 k-points, light settings) on 16 vCPUs, summing to 8.6 min.", "Our DFT code, r²SCAN relaxation, 2 runs (20 atoms, spin-polarised): 12 s (36 k-points, 5 steps) and 43 s (180 k-points, 6 steps) on 16 vCPUs (Intel Xeon).", "Our DFT code, HSEsol single point, 4 runs (20 atoms, 24 k-points, spin-polarised): 2.2 to 3.5 min each on 16 vCPUs, summing to 12 min.", "Our DFT code, PBEsol+U single point, 2 runs (20 atoms, 18 k-points, spin-polarised): 7 to 22 s each on 4 vCPUs (AMD EPYC).", "Our DFT code, HSEsol relaxation, 2 runs (20 atoms, 24 k-points, spin-polarised, 6 steps): 7.3 to 9.0 min each on 16 vCPUs.", "Our DFT code, r²SCAN single point with band energies, 2 runs (20 atoms, 180 k-points, spin-polarised): 11 s (bands at 20 k-points) and 29 s (bands at 101 k-points) on 16 vCPUs.", "Our DFT code, HSEsol single point with band energies (20 atoms, 32 k-points, bands at 3 k-points, spin-polarised): 4.2 min on 16 vCPUs (Intel Xeon).", "Together these used 12 vCPU-hours."]}}